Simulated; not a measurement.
{"formula": "Cs2Pa2Se5", "space_group": "Cmce", "property": "magnetic ground state among collinear orders", "method": {"name": "r²SCAN+rVV10", "program": "dft", "known_error": "On compounds of Ce, Yb and the actinides in our tests, it told rightly whether a magnet has a net moment or is an antiferromagnet in 29 of 41, and gave moments to 30 of 43 that have no magnetic order. Its competing phases and elements may have used any of our builds. Put on one zero, their energies agreed within 0.13 meV per atom in nine of ten, but about one magnetic run in fifty ended in another state."}, "notes": ["The moments are spins alone, and a site's is that within a sphere whose radius is about 0.4 of its atom's shortest bond.", "The values with spin–orbit coupling rest on a further run, with no atom moved and the spins started along c. All the others leave it out.", "Few compounds of Pa have been made, so a missing competing phase is likelier than usual.", "A partly filled 5f shell has several states in r²SCAN, and a calculation can end in one that is up to 0.1 eV per atom above the lowest, with another gap and another ranking of the magnetic orders.", "The moments on protactinium are the spins alone, without the orbital moment, which opposes the spin and is usually as large or larger. The real moments on protactinium, and their order, may be quite different, or they may vanish.", "r²SCAN puts the filled 5f levels of protactinium too high and the empty ones too low, so the real gap may be much wider than r²SCAN's.", "The ground state's band edges weren't searched for again with spin–orbit coupling, so its gap with that may be too wide. The ground state's two gaps alone don't show whether spin–orbit coupling has inverted the bands.", "With spin–orbit coupling a gap in r²SCAN+rVV10 is usually too narrow, unless the bands are inverted, so it needn't be nearer the real one than the gap without."], "caution": "Some of these results are doubtful; see the notes after them.", "values": {"magnetic_order": "antiferromagnetic", "kind_of_order_is_decided_in_this_method": true, "net_moment_μB_per_formula_unit": 0.0, "site_moments_μB": {"Pa": [0.88, -0.88]}, "with_spin_orbit": {"sizes_of_spin_moments_μB": {"Pa": 0.77}}, "without_it_on_the_same_k_points": {"sizes_of_spin_moments_μB": {"Pa": 0.88}}, "list_of_orders": [{"order": "parallel spins", "energy_meV_per_magnetic_atom": 0}, {"order": "spins opposed in none of the Pa–Pa pairs at 3.55 Å, none at 4.25 Å, none at 6.01 Å and all at 8.81 Å", "energy_meV_per_magnetic_atom": 0.1}, {"order": "the ground state's order (spins opposed in none of the Pa–Pa pairs at 3.55 Å, all at 4.25 Å, none at 6.01 Å and none at 8.81 Å)", "energy_meV_per_magnetic_atom": 4.2}, {"order": "spins opposed in none of the Pa–Pa pairs at 3.55 Å, all at 4.25 Å, none at 6.01 Å and all at 8.81 Å", "energy_meV_per_magnetic_atom": 4.5}, {"order": "spins opposed in none of the Pa–Pa pairs at 3.55 Å, half at 4.25 Å, all at 6.01 Å and half at 8.81 Å", "energy_meV_per_magnetic_atom": 14.5}]}, "structure": {"cell": {"a": 17.328, "b": 8.009, "c": 8.019}, "sites": [["Cs", "8d", 0.2088, 0, 0], ["Pa", "8f", 0, 0.1507, 0.3359], ["Se", "4a", 0, 0, 0], ["Se", "16g", 0.1052, 0.1466, 0.6456]], "relaxed_in": "r²SCAN+rVV10", "starting_structure": "a calculated one from the Alexandria database"}, "ground_state": {"method": "r²SCAN+rVV10", "program": "dft", "energy_above_hull_meV_per_atom": 0}, "notes_on_the_results": {"notes": ["By their coarse meshes of k-points, the list's energies can be several meV off.", "Spins are parallel out to 3.57 Å, and opposed in all of the Pa–Pa pairs at 4.23 Å and in all at 4.31 Å. The spins form (010) layers 1.6 to 2.4 Å apart, two up and two down. The pairs that Se bridges at over 140° are Pa–Se–Pa at 5.90 Å (180°) and 6.18 Å (180°), all parallel.", "This is the lowest state found from 13 collinear starts. The list's distances and energies, per Pa, are from rougher runs with fewer k-points, on the structure relaxed from parallel spins. With the two compared states relaxed and with the full k-points, this state lies 8.3 meV per Pa below parallel spins. The list leaves out further states, from +13.8 up.", "This order ends lower than in the list, after a relaxation that shifts atoms by up to 0.08 Å."]}}